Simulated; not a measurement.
{"formula": "Mg2ZrPt", "space_group": "F-43m", "property": "relaxed structure and formation energy", "method": {"name": "r²SCAN", "program": "dft", "known_error": "On alloys and other crystals with few anions or none in our tests, it missed measured formation enthalpies by 0.05 eV per atom and volumes by 1.5% on average. Its competing phases and elements may have used any of our builds. Put on one zero, their energies agreed within 0.13 meV per atom in nine of ten, but about one magnetic run in fifty ended in another state."}, "notes": ["A learned potential took the relaxation's first steps, and DFT finished it. No distortion of lower symmetry was looked for, except any that an order of spins or orbitals brings, so the crystal may be unstable against one.", "The values with spin–orbit coupling rest on a further run, with no atom moved. All the others leave it out.", "The hull is built from a list of measured and predicted phases of these elements, in the same method. Most of those were relaxed by a learned potential and then loosely by DFT, which in a few left the potential's cell as it was.", "In our tests the cohesive energies of 22 transition metals missed by 0.4 eV per atom on average, and a compound carries its elements' errors in proportion.", "A label such as Mg1 counts that element's sites, in the structure's order.", "The formation energy is relative to hcp Mg, ω-Zr (lower in r²SCAN than its usual form) and fcc Pt.", "Our list of phases has no other structure of this formula, so none was compared.", "Its two gaps alone don't show whether spin–orbit coupling has inverted the bands.", "In an intermetallic compound, boride, carbide or silicide of a transition metal, the gap in r²SCAN can be too wide as well as too narrow."], "caution": "Some of these results are doubtful; see the notes after them.", "values": {"formation_energy_eV_per_atom": -0.617, "energy_above_hull_meV_per_atom": 30, "cohesive_energy_eV_per_atom": 4.32, "band_gap_eV": 0.14, "gap_is_direct": false, "least_direct_gap_eV": 0.24, "density_g_per_cm3": 7.7, "volume_Å3_per_atom": 18.05, "magnetic_order": "none", "formation_energy_with_spin_orbit_eV_per_atom": -0.615, "band_gap_with_spin_orbit_eV": 0.13, "least_direct_gap_with_spin_orbit_eV": 0.21, "dimensions_of_bonding": 3, "is_polar": false, "nearest_neighbours_Å": {"Mg–Mg": 2.86, "Zr–Pt": 2.86}, "neighbours": {"Mg1": "4 Mg at 2.86 Å, 4 Pt at 2.86 Å and 6 Zr at 3.30 Å", "Mg2": "4 Mg at 2.86 Å, 4 Zr at 2.86 Å and 6 Pt at 3.30 Å", "Zr": "4 Pt at 2.86 Å and 10 Mg (4 at 2.86 and 6 at 3.30 Å)", "Pt": "4 Zr at 2.86 Å and 10 Mg (4 at 2.86 and 6 at 3.30 Å)"}, "lowest_mixture_of_other_formulas": [{"formula": "MgZrPt", "space_group": "Pnma", "share_of_atoms": 0.75, "formation_energy_eV_per_atom": -0.863, "structure_is_by_analogy": true}, {"formula": "Mg", "share_of_atoms": 0.25}], "energy_above_that_mixture_meV_per_atom": 30}, "structure": {"cell": {"a": 6.61}, "sites": [["Mg", "4a", 0, 0, 0], ["Mg", "4c", 0.25, 0.25, 0.25], ["Zr", "4b", 0.5, 0.5, 0.5], ["Pt", "4d", 0.75, 0.75, 0.75]], "relaxed_in": "r²SCAN", "before_relaxation": {"source": "a calculated one from the Open Quantum Materials Database", "space_group": "F-43m", "cell": {"a": 6.624}, "sites": [["Mg", "4a", 0, 0, 0], ["Mg", "4c", 0.25, 0.25, 0.25], ["Zr", "4b", 0.5, 0.5, 0.5], ["Pt", "4d", 0.75, 0.75, 0.75]]}}, "notes_on_the_results": {"notes": ["With a gap as narrow as this crystal's, r²SCAN can put the wrong valley lowest, as it does in Ge.", "No moments survive from a start with parallel spins.", "The band gap is indirect, from L to X. The least direct gap lies at X."]}, "run_times": {"relaxation_and_ground_state": ["The learned potential PET-MAD, first guess at the structure, which DFT may not use (4 atoms): 10 s on 4 vCPUs (AMD EPYC).", "r²SCAN single point, 5 runs (4 atoms): from 5 s (8×8×8 k-mesh) to 6 s (5×5×5 k-mesh, spin-polarised) on 4 vCPUs (AMD EPYC), summing to 26 s.", "r²SCAN relaxation (4 atoms, 6×6×6 k-mesh, 4 steps): 8 s on 4 vCPUs (AMD EPYC).", "r²SCAN single point with band energies, 3 runs (4 atoms, 7×7×7 k-mesh): from 5 s (bands at 13 k-points) to 8 s (bands at 72 k-points) on 4 vCPUs (AMD EPYC), summing to 18 s.", "r²SCAN+SOC single point with band energies, 2 runs (4 atoms, 6×6×6 k-mesh): 7 s (bands at 9 k-points) and 8 s (with a search for the band edges over many further k-points) on 4 vCPUs (AMD EPYC).", "Together these used 5.1 vCPU-minutes."]}}